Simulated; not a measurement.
{"formula": "Zr3Co2", "space_group": "Immm", "property": "altermagnetism and spin splitting", "method": {"name": "r²SCAN", "program": "dft", "known_error": "Its classing of a given order agreed with a second analysis for all 137 antiferromagnets in our tests, so it is as sure as the calculated order and structure."}, "notes": ["The remaining notes are on the crystal's structure and ground state.", "r²SCAN puts the magnetic metals Cr, Fe and Co too low in energy beside many of their compounds, so one that has been made can seem unstable, most of all where that element is among its competing phases."], "caution": "The crystal's structure or ground state is in some doubt; see the notes after the results.", "values": {"is_altermagnet": false, "largest_spin_moment_within_a_sphere_μB": 0.2}, "structure": {"cell": {"a": 3.89, "b": 5.474, "c": 8.229}, "sites": [["Zr", "2a", 0, 0, 0], ["Zr", "4j", 0.5, 0, 0.3015], ["Co", "4h", 0, 0.2221, 0.5]], "relaxed_in": "r²SCAN", "starting_structure": "a calculated one from the Alexandria database"}, "ground_state": {"method": "r²SCAN", "program": "dft", "energy_above_hull_meV_per_atom": 141, "magnetic_order": "antiferromagnetic", "kind_of_order_is_decided_in_this_method": false}, "notes_on_the_results": {"notes": ["In the calculated order, spins are parallel out to 3.89 Å, and opposed in all of the Co–Co pairs at 4.56 Å and in none at 4.59 Å. The real crystal's pattern can be another.", "It isn't an altermagnet, since a translation takes one spin's atoms to the other's, which makes the two spins' bands the same at every k-point. None of the orders that were searched is one.", "The remaining notes are on the crystal's structure and ground state.", "The magnetic order is undecided, since the lowest states are too close to rank with confidence. DFT often gives a metal weak moments that the real one lacks, so this one's may not be real."]}}